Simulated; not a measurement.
{"formula": "LaGeS3", "space_group": "P2_1/c", "property": "Seebeck coefficient against doping and temperature", "of": {"carriers": "holes"}, "method": {"name": "Boltzmann equation at a constant relaxation time, on HSE06's bands with spin–orbit coupling, as our own script fitted them to its levels and r²SCAN's", "program": "The DFT code and BoltzTraP2 26.3.1", "known_error": "In our only tests with gaps over 1 eV in r²SCAN, on three oxides and TiCoSb, whose gaps reach 2.2 eV, it fell short of all 14 measured coefficients, typically by a third."}, "notes": ["BoltzTraP2 interpolated the bands from 173 k-points that symmetry leaves distinct, and misses further points near the edges by about 3 meV.", "Each mass is that of one parabolic band with as many holes and the same conductivity or Seebeck coefficient.", "The values without an axis are for grains of all orientations side by side. In so low a symmetry the axes are the conductivity's principal ones, which are found anew at each doping and temperature.", "While one sign of carrier conducts, the coefficient depends on how the relaxation time changes with energy, and not on its length. The second set of values has scattering in proportion to the density of states, which in doped crystals missed measurements by more, nearly always falling short, and sometimes had the wrong sign.", "The highest power factor is sought among the dopings of 10¹⁷ to 10²¹ per cm³ that give the coefficient the carriers' own sign, and leave the Fermi level within 0.5 eV of the gap.", "Doping only moves the Fermi level in the static crystal's bands, which is crude at 10²¹ per cm³. Phonon drag and polarons are left out, and whether the crystal can be so doped or so heated isn't calculated.", "The remaining notes are on the crystal's structure and ground state.", "The gap in r²SCAN is typically 20 to 30% too narrow, by our tests."], "values": {"net_doping_per_cm3": [1e+18, 1e+19, 1e+20, 1e+21], "seebeck_coefficient_microvolt_per_K": {"300 K": [511, 315, 137, 36], "600 K": [608, 411, 221, 78], "900 K": [670, 472, 278, 108]}, "seebeck_coefficient_with_scattering_by_density_of_states_microvolt_per_K": {"300 K": [454, 260, 86, -28], "600 K": [541, 344, 153, -5], "900 K": [599, 401, 206, 32]}, "seebeck_coefficient_by_axis_microvolt_per_K": {"best conducting": {"300 K": [510, 313, 135, 32], "600 K": [604, 407, 217, 79], "900 K": [667, 469, 276, 111]}, "second": {"300 K": [508, 312, 135, 51], "600 K": [614, 417, 229, 93], "900 K": [681, 483, 289, 118]}, "third": {"300 K": [519, 323, 143, 24], "600 K": [609, 412, 220, 56], "900 K": [660, 462, 266, 85]}}, "conductivity_over_relaxation_time_1e18_per_ohm_m_s": {"300 K": [0.024, 0.24, 2.2, 12], "600 K": [0.019, 0.19, 1.7, 10], "900 K": [0.013, 0.13, 1.2, 8.4]}, "conductivity_over_relaxation_time_by_axis_1e18_per_ohm_m_s": {"best conducting": {"300 K": [0.038, 0.38, 3.5, 18], "600 K": [0.029, 0.29, 2.6, 15], "900 K": [0.02, 0.2, 1.9, 13]}, "second": {"300 K": [0.02, 0.2, 1.8, 11], "600 K": [0.016, 0.16, 1.5, 9.5], "900 K": [0.012, 0.11, 1.1, 7.9]}, "third": {"300 K": [0.014, 0.14, 1.4, 8.1], "600 K": [0.012, 0.12, 1.1, 6.3], "900 K": [0.008, 0.08, 0.76, 4.8]}}, "fermi_level_below_the_valence_band_top_eV": {"300 K": [-0.09, -0.03, 0.05, 0.22], "600 K": [-0.24, -0.12, 0.01, 0.19], "900 K": [-0.43, -0.25, -0.07, 0.15]}, "conductivity_mass_in_electron_masses": {"300 K": [1.2, 1.2, 1.3, 2.3], "600 K": [1.5, 1.5, 1.6, 2.7], "900 K": [2.1, 2.1, 2.3, 3.4]}, "seebeck_mass_in_electron_masses": {"300 K": [1.1, 1.1, 1.2, 1.2], "600 K": [1.2, 1.2, 1.2, 1.4], "900 K": [1.3, 1.3, 1.3, 1.3]}, "highest_power_factor_over_relaxation_time_1e10_W_per_m_K2_s": {"300 K": 4.2, "600 K": 9.3, "900 K": 12}, "doping_at_that_power_factor_per_cm3": {"300 K": 9e+19, "600 K": 2e+20, "900 K": 4e+20}, "seebeck_coefficient_at_that_power_factor_microvolt_per_K": {"300 K": 147, "600 K": 160, "900 K": 176}, "gap_of_these_bands_eV": 2.9}, "structure": {"cell": {"a": 6.782, "b": 7.669, "c": 11.247, "beta": 124.44}, "sites": [["La", "4e", 0.2139, 0.1254, 0.2528], ["Ge", "4e", 0.1502, 0.604, 0.0711], ["S", "4e", 0.0697, 0.1801, 0.9298], ["S", "4e", 0.2921, 0.6878, 0.9452], ["S", "4e", 0.4193, 0.0198, 0.777]], "relaxed_in": "r²SCAN", "starting_structure": "a calculated one from the Alexandria database"}, "ground_state": {"method": "r²SCAN", "program": "dft", "energy_above_hull_meV_per_atom": 21, "magnetic_order": "none"}, "notes_on_the_results": {"notes": ["The bands are r²SCAN's, corrected by a fit to HSE06's own levels at 47 k-points. Near the edges the fit misses a point that is left out of it by about 19 meV, on average.", "The bands have a gap of 2.90 eV, against a gap of 2.31 eV in r²SCAN with spin–orbit coupling. HSE06 places f bands only roughly, so these results would be unreliable if the narrow f bands of La lay near a band edge, which this calculation doesn't tell.", "Within 0.3 eV of their top, the valence bands have maxima at Γ (one valley). Near the conduction band's bottom the fit misses one of HSE06's own levels by 46 meV."]}, "run_times": {"this_property": ["r²SCAN+SOC single point with band energies, 6 runs (20 atoms, 24 k-points): from 21 s (bands at 21 k-points) to 70 s (bands at 53 k-points) on 16 vCPUs, summing to 4.4 min.", "Gaussian-process model of a hybrid's correction to the bands, 4 runs: 1 to 2 s each on 4 vCPUs (AMD EPYC), summing to 6 s.", "HSE06+SOC single point with band energies, 4 runs (20 atoms, 8 k-points, light settings): from 2.7 min to 3.8 min (both of those: bands at 9 k-points) on 32 vCPUs (Intel Xeon), summing to 14 min.", "BoltzTraP2, band interpolation and Boltzmann transport (20 atoms, 17 bands, 173 irreducible k-points): 4 s on 4 vCPUs (AMD EPYC).", "BoltzTraP2, band interpolation and search for valleys (20 atoms, 17 bands, 173 irreducible k-points): 2 s on 4 vCPUs (AMD EPYC).", "Together these used 8.6 vCPU-hours."]}}